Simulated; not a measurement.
{"formula": "La3BeCrS7", "space_group": "P6_3", "property": "orbital make-up of the electronic states", "method": {"name": "r²SCAN, with Löwdin's projections of the states", "program": "our DFT code", "known_error": "In our tests on 61 crystals, our DFT code and VASP agreed within 0.05 eV on a centre and 1 point on a share nine times in ten, but another choice of orbitals often changes a share by 10 to 60% of itself, and typically moves a centre by 0.1 eV, or by 0.3 for an early metal's d and 0.7 for a metal's p."}, "notes": ["Our DFT code projects the states on free atoms' orbitals, made orthogonal by Löwdin's method, and our own script averages over energy, so counts and shares are approximate.", "A shell's centre is the mean energy of the middle 80% of its filled states, over all its element's atoms, and its marks are the means around their 10% and 90% points. Its count includes its share of the bonds, so a formally empty shell has one too.", "The shares of the highest filled and the lowest empty state are means over any states that are degenerate with them. Those within 0.3 eV can differ, since a flatter band nearby can outweigh that state.", "The rest of the states lies in shells that aren't named, such as most elements' outer s, or in no orbital, as between the atoms. Most metals' empty p shells aren't projected on, so their neighbours' counts and shares take in part of that weight.", "The d shell of La is wide enough to take in part of the neighbours' states, so its weight in the filled states can be too high.", "The f shell of La is empty in the free atom, so its count is mixed in from other states, and its weight in the filled states depends much on the projection.", "r²SCAN puts the empty f levels of La too low, so their share of the lowest empty states can be too high.", "The remaining notes are on the crystal's structure and ground state.", "r²SCAN can choose the wrong magnetic order, or give one to a crystal that really has none."], "caution": "The crystal's structure or ground state is in some doubt; see the notes after the results.", "values": {"filled_shells": {"La 5d": {"electrons_per_atom": 1.7, "centre_eV": null, "lower_mark_eV": null, "upper_mark_eV": -0.9}, "La 4f": {"electrons_per_atom": 0.2, "centre_eV": -1.41, "lower_mark_eV": -4.1, "upper_mark_eV": -0.4}, "Cr 3d": {"electrons_per_atom": 4.7, "centre_eV": -2.28, "lower_mark_eV": -5.3, "upper_mark_eV": -0.8}, "S 3p": {"electrons_per_atom": 4.7, "centre_eV": -2.11, "lower_mark_eV": -4.1, "upper_mark_eV": -0.6}}, "shares_within_0.3_eV_of_the_valence_band_top_percent": {"S 3p": 87, "La 5d": 4, "La 4f": 4, "Cr 3d": 2, "the rest": 3}, "shares_within_0.3_eV_of_the_conduction_band_bottom_percent": {"Cr 3d": 53, "S 3p": 24, "La 5d": 13, "La 4f": 4, "the rest": 6}, "shares_of_the_highest_filled_state_percent": {"S 3p": 89, "La 4f": 5, "La 5d": 4, "the rest": 2}, "shares_of_the_lowest_empty_state_percent": {"Cr 3d": 57, "S 3p": 21, "La 5d": 14, "La 4f": 3, "the rest": 5}}, "structure": {"cell": {"a": 10.161, "c": 6.004}, "sites": [["La", "6c", 0.1422, 0.3907, 0], ["Be", "2b", "1/3", "2/3", 0.4135], ["Cr", "2a", 0, 0, 0.3019], ["S", "2b", "1/3", "2/3", 0.7632], ["S", "6c", 0.0794, 0.2153, 0.5557], ["S", "6c", 0.1117, 0.5914, 0.2857]], "relaxed_in": "r²SCAN", "starting_structure": "a calculated one from the Materials Project"}, "ground_state": {"method": "r²SCAN", "program": "our DFT code", "energy_above_hull_meV_per_atom": 25, "magnetic_order": "antiferromagnetic"}, "notes_on_the_results": {"notes": ["Part of La 5d lies far down, among the s bands, which pull its lower mark down to −11.7 eV, and can pull its centre too, which comes out at −3.37 eV, so neither is given as a value.", "Energies are from the valence-band top, and states are counted down to −12 eV, or −17 for La 5d, Cr 3d and S 3p. A shell may have gaps between its marks, so its centre is a mean and needn't be a level. Weight in a distant band can pull a mark far out, and the centre too.", "The remaining notes are on the crystal's structure and ground state.", "Without a U, the gap in r²SCAN of a compound with moments on an open d shell can be several times too narrow."]}, "run_times": {"this_property": ["Our DFT code, r²SCAN single point with density of states (24 atoms, 36 k-points, 441-point k-mesh for the density of states, spin-polarised): 3.4 min on 16 vCPUs (AMD EPYC)."]}}